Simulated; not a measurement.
{"material": "amorphous Sb₆₀As₈S₃₂", "nominal_atomic_percent": {"As": 8.0, "S": 32.0, "Sb": 60.0}, "how_its_cells_were_made": "A learned potential (a NEP) cooled 6 melts of about 100 atoms (starting temperature 1200 K) at 0.7 K/ps, under 0.3 GPa, and another, PET-MAD, annealed them. VASP, in r²SCAN+rVV10 without spin, then relaxed each glass's atoms and volume at 0 K. The melts were cooled under a load, which was chosen to bring six trial glasses near their measured densities. So fast a quench leaves more disorder than a real glass has, and the composition may really crystallise or unmix.", "cell": "Number 2 of 6. One cell's values scatter about the glass's.", "atoms_in_the_cell": {"As": 8, "S": 32, "Sb": 60}, "structure": {"method": "A learned potential's quench, last relaxed in r²SCAN+rVV10 by our DFT code.", "cubic_cell_side_angstrom": 14.301, "positions_angstrom": {"As": [[4.78, 3.7, 1.24], [6.5, 0.41, 3.2], [13.72, 12.11, 12.31], [7.27, 10.83, 13.09], [5.62, 8.97, 13.28], [11.78, 0.28, 10.62], [10.23, 3.2, 5.55], [13.52, 13.96, 13.97]], "S": [[4.44, 14.17, 8.07], [0.94, 10.04, 9.11], [8.61, 13.44, 11.21], [14.06, 6.72, 10.15], [1.89, 12.81, 5.73], [4.51, 5.02, 11.82], [12.44, 8.84, 6.65], [9.63, 12.38, 7.83], [11.73, 8.85, 11.7], [3.52, 11.66, 13.24], [9.85, 3.34, 10.36], [3.77, 1.76, 5.42], [9.3, 11.35, 2.89], [13.05, 12.36, 8.02], [7.38, 3.26, 13.08], [8.82, 6.74, 11.79], [10.83, 5.99, 0.41], [8.87, 8.45, 7.82], [6.59, 1.58, 10.19], [5.77, 0.01, 14.02], [2.18, 8.65, 1.35], [0.64, 4.4, 7.61], [11.3, 8.31, 3.18], [3.98, 5.41, 8.1], [4.7, 11.3, 2.53], [3.5, 9.05, 6.71], [4.39, 10.32, 10.32], [3.02, 2.24, 9.86], [1.07, 11.98, 1.52], [13.07, 9.39, 0.52], [12.64, 11.51, 4.44], [6.91, 10.15, 5.28]], "Sb": [[7.34, 13.05, 1.24], [8.74, 6.0, 8.12], [14.05, 10.6, 6.53], [10.97, 12.28, 11.61], [8.06, 13.9, 5.19], [6.33, 3.12, 3.88], [12.05, 1.71, 12.86], [11.12, 12.52, 1.71], [5.82, 12.26, 6.27], [7.62, 12.29, 9.24], [2.02, 6.59, 7.1], [4.93, 2.84, 13.02], [14.19, 0.95, 9.66], [7.43, 3.85, 10.72], [3.21, 13.1, 0.9], [0.55, 6.28, 3.31], [9.48, 7.9, 13.88], [9.78, 1.22, 9.07], [3.01, 9.63, 3.43], [3.82, 6.26, 0.85], [1.45, 13.15, 10.92], [1.86, 7.84, 9.69], [4.19, 13.37, 4.04], [5.07, 2.23, 8.38], [12.64, 2.76, 1.63], [11.29, 10.94, 9.01], [10.97, 6.75, 10.59], [10.02, 1.96, 2.6], [4.47, 7.08, 3.56], [1.12, 5.13, 0.79], [12.67, 4.55, 3.91], [12.67, 4.21, 8.61], [7.79, 2.31, 6.35], [11.11, 5.62, 6.57], [13.81, 7.72, 12.44], [2.69, 4.63, 10.14], [1.61, 0.62, 13.19], [2.37, 2.73, 1.79], [5.86, 8.34, 10.64], [3.19, 10.93, 8.19], [2.63, 3.79, 4.44], [8.29, 9.89, 10.69], [11.63, 13.87, 4.23], [10.63, 10.02, 4.83], [0.96, 10.31, 14.0], [6.7, 5.83, 5.98], [8.3, 4.24, 2.11], [9.59, 0.26, 0.29], [8.72, 6.41, 4.02], [6.87, 6.82, 0.1], [6.42, 8.59, 7.11], [11.9, 1.82, 7.14], [12.24, 5.33, 12.84], [0.1, 2.59, 5.2], [13.67, 8.88, 2.85], [14.05, 0.64, 3.06], [2.2, 0.52, 6.97], [6.91, 8.24, 2.6], [5.54, 12.68, 12.12], [0.25, 2.83, 11.86]]}}, "density": {"method": "The volume that VASP's r²SCAN+rVV10 gave after the learned potential's quench.", "known_error": "It was about 4% under the measured density in 32 chalcogenide glasses and films.", "g_per_cm3": 5.07}, "thermal_conductivity": {"method": "Calculated by the harmonic theory of Allen and Feldman, in r²SCAN+rVV10 without spin, by our plane-wave PAW DFT code. That relaxed the cell's atoms again at its volume, to 0.003 eV/Å, and found its force constants by perturbation theory, at 300 eV and Γ. They were interpolated to 4×4×4 wavevectors, with the long-ranged forces of the Born charges. A mode's diffusivity sums its couplings to the others by the heat flux, and we gave that sum's delta function a Gaussian's standard deviation of 0.42 meV, which is four spacings of the lower half of the modes. The modes have Bose–Einstein statistics, and the structure is frozen at every temperature. Anharmonicity, the long free paths of sound waves, any electrons' heat and a film's interfaces are left out.", "known_error": "It usually reads low, and it failed its check on changes. For about 35 chalcogenide glasses and films at room temperature, it gave a median of about 0.75 of the measured value, and 0.6 to 1.15 for eight in ten. Most bulk selenides read about 0.7, as did Ge₂Sb₂Te₅, the best-measured film, while one laboratory's films and two Te-rich glasses mostly read high. It followed the changes among bulk Ge–Ga–Se glasses, but among like tellurides it did worse than assuming none. Other temperatures are unchecked, and many such glasses soften or crystallise below 600 K.", "at_300_k_w_per_m_k": 0.174, "along_x_y_and_z_at_300_k_w_per_m_k": [0.185, 0.159, 0.177], "by_temperature_w_per_m_k": {"100 K": 0.156, "150 K": 0.166, "200 K": 0.17, "250 K": 0.173, "300 K": 0.174, "400 K": 0.175, "500 K": 0.176, "600 K": 0.176}}, "dielectric_response": {"method": "Perturbation theory in r²SCAN+rVV10 by our DFT code, on one shifted k-point, with the ions' part from the harmonic modes at Γ. One soft mode can dominate that part in a cell.", "known_error": "These weren't checked against measurements, and defect levels in a quenched cell's gap can inflate them. In 99 chalcogenide cells the electronic constant was a median 6% above that of a method in VASP, and the static one 9%. In this cell, the program warned that the k-points may be too few for this response.", "electronic_dielectric_constant": 17.1, "static_dielectric_constant": 35.4, "mean_born_charges_e": {"As": -0.76, "S": -2.72, "Sb": 1.55}}, "run_times": ["r²SCAN+rVV10 relaxation, perturbation theory with a field and Allen–Feldman sums in our DFT code (100 atoms): 839 s on 16 vCPUs (AMD EPYC)."]}